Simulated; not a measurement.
{"formula": "Ga3O3(PO4)", "space_group": "R3m", "property": "Raman spectrum", "method": {"name": "harmonic modes at Γ, from force constants, Born charges and Raman tensors by perturbation theory in r²SCAN, with Placzek's formula for a powder's areas at 532 nm and 300 K, off resonance", "program": "The DFT code, with our own scripts for the modes, their symmetries and their areas", "known_error": "In our tests on 40 insulators, half of 110 measured Raman lines were met within 1.4%, and nine in ten within 7%; the line of largest area was the one that is measured strongest in 8 of 10 crystals (whose spectra we took from memory), and no efficiency was set against a measured one."}, "notes": ["Strongest means of largest area. Widths aren't calculated, and a narrow line may stand taller.", "Only a few kinds of bond are examined in naming a mode's motion, so it may also stretch others.", "The remaining notes are on the crystal's structure and ground state.", "The gap in r²SCAN is typically 20 to 30% too narrow, by our tests."], "caution": "Some of these results are doubtful; see the notes after them.", "structure": {"cell": {"a": 7.904, "c": 6.739}, "sites": [["Ga", "9b", 0.1299, 0.8701, 0], ["P", "3a", 0, 0, 0.5894], ["O", "3a", 0, 0, 0.8238], ["O", "9b", 0.207, 0.793, 0.772], ["O", "9b", 0.2265, 0.7735, 0.1965]], "relaxed_in": "r²SCAN", "starting_structure": "a measured one from the Crystallography Open Database"}, "values": {"lines_allowed_by_symmetry": 17, "strongest_line_cm-1": 365, "strongest_line_percent_of_area": 16, "strongest_line_efficiency_1e-9_per_cm_per_sr": 12, "total_efficiency_1e-9_per_cm_per_sr": 75, "lines": [{"frequency_cm-1": 143, "symmetry": "E", "area_percent_of_strongest": 6, "kinetic_energy_and_motion": "O 60%, Ga 28%"}, {"frequency_cm-1": 174, "symmetry": "E", "area_percent_of_strongest": 15, "kinetic_energy_and_motion": "Ga 74%, O 26%"}, {"frequency_cm-1": 230, "symmetry": "A1", "area_percent_of_strongest": 69, "kinetic_energy_and_motion": "Ga 78%"}, {"frequency_cm-1": 253, "symmetry": "E", "area_percent_of_strongest": 2, "kinetic_energy_and_motion": "O 74%, Ga 26%"}, {"frequency_cm-1": 328, "symmetry": "A1", "area_percent_of_strongest": 6, "kinetic_energy_and_motion": "O 73%, Ga 27%"}, {"frequency_cm-1": 345, "symmetry": "E", "area_percent_of_strongest": 63, "kinetic_energy_and_motion": "O 77%, Ga 18%; stretches Ga–O"}, {"frequency_cm-1": 352, "symmetry": "E", "area_percent_of_strongest": 12, "kinetic_energy_and_motion": "Ga 76%, O 21%"}, {"frequency_cm-1": 365, "symmetry": "A1", "area_percent_of_strongest": 100, "kinetic_energy_and_motion": "O 69%, Ga 21%"}, {"frequency_cm-1": 404, "symmetry": "E", "area_percent_of_strongest": 35, "kinetic_energy_and_motion": "O 97%; bends PO₄ groups"}, {"frequency_cm-1": 548, "symmetry": "A1", "area_percent_of_strongest": 92, "kinetic_energy_and_motion": "O 65%, P 32%; bends PO₄ groups"}, {"frequency_cm-1": 592, "symmetry": "E", "area_percent_of_strongest": 1, "kinetic_energy_and_motion": "O 85%; stretches Ga–O"}, {"frequency_cm-1": 606, "symmetry": "E", "area_percent_of_strongest": 2, "kinetic_energy_and_motion": "O 68%, P 24%; stretches Ga–O"}, {"frequency_cm-1": 678, "symmetry": "A1", "area_percent_of_strongest": 3, "kinetic_energy_and_motion": "O 83%; stretches Ga–O"}, {"frequency_cm-1": 698, "symmetry": "E", "area_percent_of_strongest": 23, "kinetic_energy_and_motion": "O 95%; stretches Ga–O"}, {"frequency_cm-1": 945, "symmetry": "A1", "area_percent_of_strongest": 29, "kinetic_energy_and_motion": "O 71%, P 28%; stretches P–O antisymmetrically"}, {"frequency_cm-1": 1084, "symmetry": "A1", "area_percent_of_strongest": 97, "kinetic_energy_and_motion": "O 95%; stretches P–O"}, {"frequency_cm-1": 1136, "symmetry": "E", "area_percent_of_strongest": 70, "kinetic_energy_and_motion": "O 65%, P 35%; stretches P–O antisymmetrically"}], "optical_modes_by_where_symmetry_allows_them": {"Raman and infrared": "7A1 + 10E", "neither Raman nor infrared": "3A2"}, "mean_electronic_permittivity": 3.21}, "ground_state": {"method": "r²SCAN", "program": "dft", "energy_above_hull_meV_per_atom": 0, "magnetic_order": "none"}, "notes_on_the_results": {"notes": ["The line at 1084 cm⁻¹ is 97% as strong as the strongest, so a small error could make them change places.", "In the vibration at 365 cm⁻¹, with the largest move of an atom taken as 0.1 Å, the first-order changes of length include +0.02 Å for P–O (1.52 to 1.58 Å long) and −0.08 to +0.08 Å for Ga–O (1.86 to 2.14 Å long, and changing most at 2.14).", "For the three strongest lines, the sites with at least 15% of the kinetic energy are: O2 (35%), O3 (26%) and Ga (21%) in the A1 line at 365 cm⁻¹; O3 (92%) in the A1 line at 1084 cm⁻¹; O3 (44%), P (32%) and O1 (17%) in the A1 line at 548 cm⁻¹. An element's sites are numbered in the structure's order.", "Polar modes are given at their transverse frequencies, with only the Raman area that is scattered within about 15 cm⁻¹ of those. Their longitudinal and oblique waves scatter at other frequencies, up to 1207 cm⁻¹, and are left out of the lines, the total and the shares.", "A separate calculation of its harmonic spectrum, by frozen waves, found no imaginary mode at its own wavevectors."]}, "run_times": {"this_property": ["r²SCAN DFPT Γ-point phonons, permittivity and Born charges with their ground state (11 atoms, 100 k-points, further k-points of its own for the field's response): 19 s on 16 vCPUs (AMD EPYC).", "r²SCAN DFPT Raman tensors and χ⁽²⁾ with their ground state (11 atoms, 3×3×3 k-mesh, 5×5×5 k-mesh for the density and further k-points of its own for the field's response): 29 s on 16 vCPUs (AMD EPYC).", "Together these used 13 vCPU-minutes."]}}